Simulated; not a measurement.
{"formula": "Pb3(PO4)2", "space_group": "C2/c", "property": "dielectric response", "method": {"name": "r²SCAN perturbation theory, at 0 K", "program": "dft", "known_error": "In our tests of r²SCAN on salts of Pb or Bi, without spin–orbit coupling, the static permittivity was typically 17% from the measured one and up to 68% (12 crystals), and no electronic permittivity under 10 was compared with a measurement."}, "notes": ["The indices and the reflectance, at normal incidence, hold well below the gap and above the vibrations, and the polarisability is by Clausius and Mossotti's relation. A single permittivity is a mean over directions, and the single index and the reflectance follow from the mean electronic permittivity. The principal indices are listed lowest first, and the birefringence is their spread.", "Tensors have x along a and y in the plane of a and b, and a Born tensor is that of the atom at its site's listed position, with a row for each direction of the field. An element's sites are numbered in the structure's order.", "The listed frequencies are harmonic, at Γ and transverse, with each degenerate set given once. Stability away from Γ wasn't calculated.", "The remaining notes are on the crystal's structure and ground state.", "The gap in r²SCAN is typically 20 to 30% too narrow, by our tests.", "With spin–orbit coupling a gap in r²SCAN is usually too narrow, so it needn't be nearer the real one than the gap without."], "structure": {"cell": {"a": 11.008, "b": 8.802, "c": 8.897, "beta": 113.11}, "sites": [["Pb", "4e", 0, 0.0869, 0.25], ["Pb", "8f", 0.1474, 0.4538, 0.9389], ["P", "8f", 0.2133, 0.2017, 0.6994], ["O", "8f", 0.134, 0.3022, 0.2374], ["O", "8f", 0.1589, 0.0817, 0.5612], ["O", "8f", 0.1579, 0.3609, 0.6429], ["O", "8f", 0.1734, 0.157, 0.8429]], "relaxed_in": "r²SCAN", "starting_structure": "a measured one from the Crystallography Open Database"}, "values": {"static_permittivity": 19.0, "electronic_permittivity": 3.78, "ionic_permittivity": 15.3, "refractive_index": 1.95, "principal_refractive_indices": [1.906, 1.962, 1.968], "birefringence": 0.061, "reflectance_below_the_gap": 0.103, "electronic_polarisability_Å3_per_formula_unit": 22.8, "static_permittivity_tensor": [[14.6, 0, 1.8], [0, 21.1, 0], [1.8, 0, 21.5]], "electronic_permittivity_tensor": [[3.64, 0, 0.04], [0, 3.85, 0], [0.04, 0, 3.86]], "born_charges_e": [{"site": "Pb1", "mean": 3.35, "tensor": [[3.45, 0, 0.74], [0, 3.56, 0], [0.65, 0, 3.05]]}, {"site": "Pb2", "mean": 3.24, "tensor": [[2.72, 0.01, -0.2], [0.02, 3.4, 0.06], [-0.1, 0.13, 3.62]]}, {"site": "P", "mean": 3.57, "tensor": [[3.22, -0.51, -0.19], [-0.01, 3.93, -0.07], [-0.54, 0.13, 3.56]]}, {"site": "O1", "mean": -2.05, "tensor": [[-2.6, -0.56, -0.2], [-0.4, -2.04, -0.03], [-0.17, -0.21, -1.49]]}, {"site": "O2", "mean": -2.09, "tensor": [[-1.87, 0.37, -0.14], [0.22, -1.9, -0.68], [-0.05, -0.68, -2.49]]}, {"site": "O3", "mean": -2.12, "tensor": [[-1.42, 0.46, 0.23], [0.41, -2.91, 0.81], [0.27, 0.76, -2.04]]}, {"site": "O4", "mean": -2.23, "tensor": [[-1.77, -0.19, 0.14], [-0.18, -2.25, 0.5], [0.26, 0.39, -2.68]]}], "infrared_active_frequencies_cm-1": [34, 52, 62, 75, 76, 90, 92, 101, 122, 134, 144, 145, 153, 172, 190, 194, 228, 248, 392, 415, 421, 463, 520, 521, 538, 540, 582, 586, 921, 922, 950, 966, 967, 1001, 1026, 1053], "permittivity_that_each_adds": [0.01, 0.04, 0.36, 2.0, 0.0, 0.13, 1.63, 2.1, 2.76, 2.81, 1.32, 0.07, 0.29, 0.19, 0.03, 0.21, 0.07, 0.28, 0.01, 0.01, 0.0, 0.0, 0.11, 0.03, 0.04, 0.06, 0.07, 0.04, 0.01, 0.0, 0.21, 0.12, 0.04, 0.04, 0.12, 0.03], "other_optical_frequencies_cm-1": [33, 37, 56, 58, 60, 64, 80, 83, 91, 92, 113, 129, 133, 133, 145, 170, 183, 192, 211, 231, 243, 382, 406, 424, 427, 532, 538, 541, 554, 579, 581, 921, 927, 959, 963, 973, 996, 1035, 1039], "highest_polar_longitudinal_frequency_cm-1": 1100}, "measured": ["Measured: refractive index 1.97."], "ground_state": {"method": "r²SCAN", "program": "dft", "energy_above_hull_meV_per_atom": 0, "magnetic_order": "none"}, "notes_on_the_results": {"notes": ["Of the 15.3 that the ions add to the mean permittivity, 2.81 comes from the vibration at 134 cm⁻¹ (kinetic energy 48% O and 42% Pb), 2.76 from that at 122 cm⁻¹ (63% O, 22% Pb and 15% P) and 2.10 from that at 101 cm⁻¹ (54% O, 31% Pb and 15% P). The lowest vibration that adds 0.1 or more is at 62 cm⁻¹ (88% Pb and 11% O), and adds 0.36. The polar vibrations' mean frequency, weighted by what each adds and taken over inverse squares, is 108 cm⁻¹.", "The lowest optical vibration's kinetic energy is 83% Pb and 15% O, and the highest one's 56% O and 44% P.", "The structure's symmetry forbids piezoelectricity."]}, "run_times": {"this_property": ["r²SCAN DFPT Γ-point phonons, permittivity and Born charges with their ground state (26 atoms, 30 k-points, further k-points of its own for the field's response): 2.0 min on 16 vCPUs (Intel Xeon)."]}}